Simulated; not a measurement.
{"formula": "K2S2O6", "space_group": "P321", "property": "piezoelectric response", "method": {"name": "r²SCAN, from the Berry phases and stresses of strained cells, the Born charges and the vibrations at Γ, at 0 K", "program": "dft", "known_error": "In our tests of r²SCAN on three crystals like wurtzite, d₃₃ was 2 to 20% from the measured one, and a soft crystal's coefficients, or those whose electrons' and atoms' parts largely cancel, can be much further off."}, "notes": ["The remaining notes are on the crystal's structure and ground state.", "The gap in r²SCAN is typically 20 to 30% too narrow, by our tests."], "caution": "Some of these results are doubtful; see the notes after them.", "values": {"largest_longitudinal_e_C_per_m2": null, "largest_longitudinal_d_pC_per_N": null, "largest_shear_d_pC_per_N": null, "size_of_hydrostatic_d_pC_per_N": null, "largest_longitudinal_g_mV_m_per_N": null, "largest_thickness_coupling_k2_percent": null, "largest_shear_thickness_coupling_k2_percent": null, "largest_clamped_film_e31f_C_per_m2": null, "largest_harvesting_figure_GPa": null, "e_C_per_m2": null, "d_pC_per_N": null}, "structure": {"cell": {"a": 9.767, "c": 6.305}, "sites": [["K", "3e", 0.2902, 0, 0], ["K", "3f", 0.616, 0, 0.5], ["S", "2c", 0, 0, 0.3261], ["S", "2d", "1/3", "2/3", 0.2378], ["S", "2d", "1/3", "2/3", 0.8942], ["O", "6g", 0.0257, 0.8702, 0.7345], ["O", "6g", 0.1672, 0.6005, 0.8382], ["O", "6g", 0.2073, 0.5088, 0.2984]], "relaxed_in": "r²SCAN", "starting_structure": "a measured one from the Crystallography Open Database"}, "ground_state": {"method": "r²SCAN", "program": "dft", "energy_above_hull_meV_per_atom": 27, "magnetic_order": "none"}, "notes_on_the_results": {"notes": ["No reliable coefficients were found. The lowest vibration at Γ has a frequency of 27i cm⁻¹, which is within its error of zero, so the calculation can't tell whether the crystal would distort. That vibration's kinetic energy is 66% O and 25% K."]}, "run_times": {"this_property": ["r²SCAN DFPT Γ-point phonons, permittivity and Born charges with their ground state (30 atoms, 36 k-points, further k-points of its own for the field's response): 84 s on 16 vCPUs (AMD EPYC)."]}}